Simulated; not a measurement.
{"formula": "KLi2LaCl6", "space_group": "R3", "property": "Bader charges", "method": {"name": "r²SCAN+rVV10, with Bader's analysis of the density", "program": "our DFT code", "known_error": "In our tests on over 100 crystals, our DFT code's and VASP's mean charges of an element differed by 0.01 e in the median, and by about 0.3 e at most, in perchlorates, where our DFT code's match a calculation with all the electrons."}, "notes": ["A Bader charge is not an oxidation state: in a salt it's usually smaller, and in an alloy it also counts how the atoms share the space.", "Our own script averages the atoms' charges, and gives any maximum of the density on a bond between two like atoms of a non-metal or metalloid to those atoms.", "The remaining notes are on the crystal's structure and ground state.", "The gap of a halide in r²SCAN+rVV10 is typically 25 to 35% too narrow, by our tests."], "structure": {"cell": {"a": 6.893, "c": 17.548}, "sites": [["K", "3a", 0, 0, 0], ["Li", "3a", 0, 0, 0.227], ["Li", "3a", 0, 0, 0.7313], ["La", "3a", 0, 0, 0.5228], ["Cl", "9b", -0.0006, 0.3863, 0.4727], ["Cl", "9b", 0.0988, 0.7572, 0.3029]], "relaxed_in": "r²SCAN+rVV10", "starting_structure": "a calculated one from the Alexandria database"}, "values": {"mean_charges_e": {"K": 0.87, "Li": 0.91, "La": 2.13, "Cl": -0.8}, "mean_basin_volumes_Å3": {"K": 20.9, "Li": 3.6, "La": 22.1, "Cl": 31.7}}, "ground_state": {"method": "r²SCAN+rVV10", "program": "our DFT code", "energy_above_hull_meV_per_atom": 73, "magnetic_order": "none"}, "run_times": {"this_property": ["Our DFT code, r²SCAN+rVV10 single point with Bader charges (10 atoms, 196 k-points): 28 s on 4 vCPUs (Intel Xeon)."]}}